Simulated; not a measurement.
{"formula": "Sc5Ga3Al", "space_group": "P6_3/mcm", "property": "magnetic ground state among collinear orders", "method": {"name": "r²SCAN", "program": "dft", "known_error": "On metals with no moment on V to Ni or in an f shell in our tests, it told rightly whether a magnet has a net moment or is an antiferromagnet in 4 of 7, gave moments to 7 of 18 that have no magnetic order, and made weak magnets' moments several times too large. Its competing phases and elements may have used any of our builds. Put on one zero, their energies agreed within 0.13 meV per atom in nine of ten, but about one magnetic run in fifty ended in another state."}, "notes": ["The moments are spins alone, and a site's is that within a sphere whose radius is about 0.4 of its atom's shortest bond.", "A label such as Sc1 counts that element's sites, in the structure's order.", "The polarisation is averaged over about 0.1 eV."], "caution": "Some of these results are doubtful; see the notes after them.", "structure": {"cell": {"a": 8.274, "c": 5.98}, "sites": [["Sc", "4d", "1/3", "2/3", 0], ["Sc", "6g", 0.2907, 0, 0.25], ["Ga", "6g", 0.6307, 0, 0.25], ["Al", "2b", 0, 0, 0]], "relaxed_in": "r²SCAN", "starting_structure": "a calculated one from the Alexandria database"}, "values": {"magnetic_order": "ferromagnetic", "kind_of_order_is_decided_in_this_method": false, "net_moment_μB_per_formula_unit": 0.68, "magnetisation_T": 0.045, "site_moments_μB": {"Sc1": 0.14, "Sc2": 0.05}, "spin_polarisation_at_fermi_level_percent": 15, "list_of_orders": [{"order": "parallel spins", "energy_meV_per_magnetic_atom": 0}, {"order": "no moments", "energy_meV_per_magnetic_atom": 3.7}]}, "ground_state": {"method": "r²SCAN", "program": "dft", "energy_above_hull_meV_per_atom": 57}, "notes_on_the_results": {"notes": ["By their coarse meshes of k-points, the list's energies can be several meV off.", "The magnetic order is undecided, since the lowest states are too close to rank with confidence. One of them has no moments, and the values are for another. DFT often gives a metal weak moments that the real one lacks, so this one's may not be real.", "No state is clearly lower than this one, of those found from seven collinear starts. The list's distances and energies, per magnetic atom, are from rougher runs with fewer k-points, on the structure relaxed from parallel spins. With the full k-points, and relaxed only where that promised a gain, the best other state lies 3.9 meV per magnetic atom higher. One rougher run, whose opposed spins are slight within the atomic spheres, ended 0.7 meV per magnetic atom above parallel spins, and isn't counted among the other states. The atoms that count as magnetic here are 2/5 of the Sc."]}}